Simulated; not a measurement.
{"formula": "C4H5N3I2", "space_group": "P-1", "property": "spin–orbit splittings at the band edges", "method": {"name": "r²SCAN with spin–orbit coupling", "program": "dft", "known_error": "In our tests on 11 semiconductors with no atom heavier than tellurium, r²SCAN's split-off energies were typically 5% under the measured ones (in Carrier and Wei, arXiv:cond-mat/0403409), while its gaps are usually too narrow, and its spin splittings have had only one test against measurement (Sakano et al., arXiv:1205.3005)."}, "notes": ["The bands, and so the gap, were made self-consistent with spin–orbit coupling, with no atom moved.", "The crystal has an inversion, which with time reversal keeps every level twofold, so no band's spins are split.", "Coordinates of k are in the reciprocal axes of the conventional cell.", "The remaining notes are on the crystal's structure and ground state.", "In a crystal of molecules, the gap in r²SCAN+rVV10 was typically 35 to 45% narrower than by G₀W₀ in our tests."], "values": {"r²SCAN_gap_without_the_coupling_eV": 3.78, "r²SCAN_gap_with_the_coupling_eV": 3.73, "valence_top_at": "near k = (0.46, 0.52, 0.48)", "conduction_bottom_at": "zone-boundary point k = (0.5, 0.5, 0)", "valence_spin_splitting_meV": 0, "valence_spin_splitting_coefficient_α_eV_Å": 0, "conduction_spin_splitting_meV": 0, "conduction_spin_splitting_coefficient_α_eV_Å": 0}, "structure": {"cell": {"a": 7.202, "b": 7.403, "c": 7.956, "alpha": 82.43, "beta": 81.03, "gamma": 67.89}, "sites": [["C", "2i", 0.0866, 0.064, 0.2745], ["C", "2i", 0.1092, 0.8005, 0.7209], ["C", "2i", 0.2432, 0.4337, 0.7048], ["C", "2i", 0.2707, 0.3434, 0.886], ["H", "2i", 0.131, 0.3284, 0.9495], ["H", "2i", 0.194, 0.3498, 0.6306], ["H", "2i", 0.3138, 0.4331, 0.9595], ["H", "2i", 0.3816, 0.4475, 0.6372], ["H", "2i", 0.389, 0.1986, 0.8853], ["N", "2i", 0.0886, 0.6295, 0.7055], ["N", "2i", 0.105, 0.3442, 0.2992], ["N", "2i", 0.212, 0.1572, 0.2874], ["I", "2i", 0.1731, 0.7672, 0.2573], ["I", "2i", 0.3818, 0.8341, 0.7184]], "relaxed_in": "r²SCAN+rVV10", "starting_structure": "a measured one from the Crystallography Open Database"}, "ground_state": {"method": "r²SCAN+rVV10", "program": "dft", "energy_above_hull_meV_per_atom": 389, "magnetic_order": "none"}, "notes_on_the_results": {"notes": ["Without the coupling, neither edge is a threefold level that lies clear of the other bands, so no split-off energy is given."]}, "run_times": {"this_property": ["r²SCAN single point (28 atoms, 24 k-points): 13 s on 4 vCPUs (Intel Xeon).", "r²SCAN single point (28 atoms, 120 k-points): 12 s on 16 vCPUs (AMD EPYC).", "r²SCAN single point with band energies, 2 runs (28 atoms, 24 k-points): 6 s (bands at 46 k-points) and 21 s (bands at 106 k-points) on 16 vCPUs.", "r²SCAN+SOC single point with band energies (28 atoms, 24 k-points, with a search for the band edges over many further k-points): 33 s on 16 vCPUs (Intel Xeon).", "Together these used 20 vCPU-minutes."]}}